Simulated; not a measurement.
{"material": "amorphous SiO₂/largely crystalline HfO₂ with an oxide layer of 50% Gd and 50% Zr", "family": "dipole layers between amorphous silica and largely crystalline hafnia", "design": {"dopant": "Gd", "codopant": "Zr", "share": 50}, "added_cations_1e14_per_cm2": {"Gd": 3.63, "Zr": 3.63}, "method": "Learned potentials made this structure. NEP89 quenched the two films, and PET-MAD relaxed them, and then, with every mass set to 25 u, melted the middle of the stack at 5000 K, held it at 3200 K for 4.5 ps, cooled it to 1400 K in 9 ps and then to 100 K, and relaxed it. r²SCAN in VASP at 420 eV (PAW, Γ point, dipole correction) then relaxed it for up to 12 steps, towards 0.12 eV/Å. Atoms tagged 0 stayed where the potentials put them, and those tagged 2 moved as one body. A threshold shift is the vacuum step of a blank, which is the same stack with a layer of HfO₂, less this stack's. The learned potential is poor for open 4f shells, so it melted Y in place of Gd, and only the DFT relaxation tells the two apart. There Gd is trivalent, with its 4f electrons held in the core, so their levels are left out of the gap. Our DFT code has no PAW file of Eu, Gd or Yb with 4f in the core, so VASP calculated these cells. The undoped ones are our DFT code's.", "check_against_measurements": "This method missed its check: for six elements, differences between mean shifts were 0.32 V off, where 0.25 was allowed and predicting no change gives 0.44. That supports a large change's direction, and not its size. The other quantities are unchecked. Measured with Gd alone, in other stacks: about −0.35 V from a cap of unknown dose, though +0.11 V without the gate's silicon overlayer (Caraveo-Frescas et al., Applied Physics Letters, 2012). No measured shift was compared for Zr.", "limits": "There is no silicon channel, gate metal or fixed charge, and the layer was put at the interface by hand. The potentials have no explicit long-range electrostatics. PET-MAD's energies favour large dipoles more than r²SCAN's do, so it probably exaggerates differences between layers. The slab's free faces can set its gap. The melt's height is fixed by an assumed volume for each oxide, which the added thickness mostly repeats.", "note": "This is one small glass. Its step scatters from glass to glass by 0.6 to 1.2 V, depending on the layer, so only the mean of many is a prediction. A state's shares are of its weight inside VASP's PAW spheres, and another division would give other shares.", "zero_of_the_shifts": "The blank only adds HfO₂ to HfO₂, which should shift nothing, yet its vacuum step lies 0.26 ± 0.05 V from that of the stack with no layer, for an unknown cause. So the zero of these shifts is unsure by about that much, and those from the blank were mostly more negative than the measured ones. This layer's mean shift is negative from the blank and positive from the stack with no layer, so the calculation doesn't show which way it moves a threshold.", "threshold_shift_of_all_cells_V": {"mean": -0.202, "standard_error": 0.063, "cells": 128, "mean_from_the_stack_with_no_layer": 0.063}, "r2SCAN": {"vacuum_step_hafnia_less_silica_eV": -0.78, "slab_gap_eV": 3.949, "highest_filled_state_shares": {"O": 0.94, "Si": 0.0, "Hf": 0.06, "Gd": 0.0, "Zr": 0.0}, "lowest_empty_state_shares": {"O": 0.15, "Si": 0.01, "Hf": 0.44, "Gd": 0.02, "Zr": 0.39}, "threshold_shift_V": -0.449, "largest_force_left_eV_per_angstrom": 0.118, "dopants": {"Gd": {"effective_coordination_number": 5.4, "oxygen_bond_angstrom": 2.285, "share_of_its_oxygens_on_Si": 0.2, "share_of_its_oxygens_on_Hf": 0.85}, "Zr": {"effective_coordination_number": 4.83, "oxygen_bond_angstrom": 2.039, "share_of_its_oxygens_on_Si": 0.32, "share_of_its_oxygens_on_Hf": 0.74}}, "Si_O_Si_bridges": 43, "oxygens_on_one_Si": 10, "O_O_bonds": 0}, "structure_from_the_learned_potentials": {"cell_angstrom": [10.5, 10.5, 29.0], "elements": "O Si O O Si Si O O O O O Si O Si O Si O O Si O O O O Si Si O Si O Si O Si O O O Si Si O O Si O O O Si O Si O Si Si Si O O O Si Si O O O Si O O O O O O O Si O O O O O O O O O Hf Hf O O O O O O O O Hf O O O O O O O Hf O O O O O O Hf Hf O O O O Hf O Hf Hf O O O Hf Hf O O O O Hf O O O Hf O Hf O O O Hf Hf Hf O Hf O Hf O Hf Hf Hf Hf O O Hf O O O Gd Gd Zr O Gd O O O O O O O O O Zr Zr Zr Gd O", "tags": "1000001100100110001011011011110010101011100100010011000011100010000010102122111222221221122212122111122111111221111212211121222222222211112211111111111111111111111111", "positions_angstrom": [[8.627, 9.279, 9.474], [5.124, 1.172, 6.093], [5.323, 3.706, 8.431], [8.865, 1.651, 5.796], [7.66, 2.62, 6.315], [10.136, 1.412, 6.766], [10.042, 9.15, 11.568], [3.844, 0.445, 10.365], [8.237, 4.099, 6.063], [4.528, 6.225, 8.437], [5.433, 3.503, 17.975], [8.641, 9.618, 7.923], [7.549, 8.554, 5.072], [4.264, 2.557, 17.285], [3.212, 2.542, 11.781], [0.167, 6.698, 8.457], [8.772, 8.165, 7.221], [3.753, 8.69, 8.898], [2.954, 10.058, 9.316], [9.89, 0.076, 7.645], [9.809, 3.777, 10.286], [9.385, 7.042, 15.223], [0.75, 8.021, 7.661], [9.161, 8.228, 10.573], [3.848, 1.054, 11.9], [2.434, 0.303, 7.957], [6.418, 8.333, 11.069], [7.897, 7.7, 11.43], [2.446, 3.53, 10.762], [3.406, 4.463, 9.896], [5.025, 7.752, 8.482], [9.002, 6.321, 5.253], [6.37, 1.912, 10.148], [10.246, 2.674, 7.795], [0.429, 10.45, 11.074], [6.013, 2.256, 8.628], [0.671, 0.602, 12.55], [3.163, 4.462, 7.034], [0.009, 2.549, 9.436], [1.427, 4.417, 11.661], [5.311, 8.013, 12.152], [3.552, 1.296, 5.713], [1.809, 5.321, 6.732], [3.168, 0.13, 13.02], [9.44, 5.14, 6.281], [1.423, 5.681, 8.285], [2.34, 0.419, 6.347], [10.315, 4.315, 11.769], [8.935, 7.883, 5.613], [7.305, 10.165, 7.199], [1.623, 9.786, 10.218], [7.98, 1.033, 12.22], [4.047, 4.688, 8.426], [1.264, 8.144, 6.112], [5.156, 1.198, 7.731], [0.493, 4.634, 6.011], [6.169, 7.762, 9.585], [6.613, 0.912, 11.398], [10.169, 1.111, 10.175], [9.471, 5.82, 7.759], [0.996, 1.225, 5.941], [10.416, 8.448, 5.208], [9.748, 3.241, 12.854], [2.024, 6.709, 5.865], [6.22, 2.295, 5.603], [6.49, 9.203, 6.15], [7.465, 2.416, 7.919], [5.609, 8.139, 7.006], [10.13, 7.097, 9.923], [2.268, 9.375, 5.825], [1.609, 2.673, 9.668], [5.518, 10.246, 5.416], [4.378, 5.091, 23.878], [3.494, 1.735, 18.467], [6.863, 10.34, 22.111], [8.338, 3.34, 23.498], [0.762, 7.049, 19.324], [5.398, 8.523, 20.216], [2.046, 0.157, 16.604], [1.613, 3.337, 22.112], [4.38, 8.589, 23.875], [6.86, 3.341, 22.115], [9.585, 3.348, 21.91], [4.381, 1.59, 23.876], [8.12, 2.383, 14.741], [5.748, 5.091, 22.405], [4.338, 10.342, 21.918], [1.133, 5.485, 14.723], [0.708, 8.257, 17.531], [1.613, 6.836, 22.114], [1.938, 1.585, 23.926], [9.633, 1.592, 23.864], [8.324, 4.315, 19.004], [0.499, 5.087, 22.397], [7.538, 9.842, 19.297], [7.192, 8.591, 23.926], [1.937, 5.084, 23.927], [6.85, 9.525, 16.26], [0.026, 8.701, 20.196], [8.403, 1.967, 19.947], [1.86, 10.466, 14.564], [0.502, 8.586, 22.395], [4.334, 6.842, 21.92], [0.427, 5.12, 20.28], [5.716, 5.014, 20.259], [0.551, 8.94, 14.648], [6.612, 8.688, 18.022], [8.455, 7.802, 17.676], [9.67, 8.768, 16.294], [0.503, 1.586, 22.394], [7.193, 1.589, 23.925], [9.755, 4.043, 16.069], [5.642, 1.587, 20.236], [9.245, 0.045, 19.831], [6.663, 3.226, 19.586], [1.938, 8.588, 23.926], [2.851, 6.253, 16.786], [6.862, 6.84, 22.116], [1.615, 10.337, 22.109], [0.441, 6.977, 13.726], [2.111, 7.421, 12.814], [7.079, 5.126, 15.795], [9.631, 5.092, 23.871], [9.986, 3.38, 19.753], [9.633, 8.588, 23.866], [8.339, 6.838, 23.499], [4.333, 3.345, 21.92], [9.585, 6.841, 21.91], [7.191, 5.09, 23.928], [3.083, 3.336, 23.504], [8.339, 10.338, 23.496], [5.75, 1.589, 22.404], [9.588, 10.34, 21.91], [3.085, 10.336, 23.502], [10.074, 0.316, 17.906], [9.66, 2.014, 16.49], [4.602, 6.245, 14.433], [4.638, 6.711, 19.826], [3.085, 6.836, 23.504], [5.751, 8.59, 22.404], [1.553, 0.938, 18.396], [2.757, 7.11, 19.342], [0.532, 1.606, 14.985], [1.483, 4.837, 16.535], [8.979, 0.129, 15.326], [5.569, 6.851, 17.996], [5.006, 1.66, 16.159], [4.922, 5.384, 16.314], [8.568, 4.584, 14.345], [4.409, 10.493, 19.716], [0.459, 1.522, 20.208], [2.897, 8.544, 17.189], [3.249, 3.63, 16.574], [2.514, 10.01, 19.375], [0.547, 2.83, 17.938], [7.766, 1.808, 17.287], [6.495, 9.919, 10.86], [9.788, 5.703, 12.494], [3.311, 8.969, 15.066], [4.768, 9.626, 17.968], [5.389, 1.223, 12.42], [9.454, 1.298, 13.513], [3.897, 7.763, 13.548], [6.877, 0.969, 15.82], [8.566, 5.668, 17.272], [0.243, 5.73, 17.836]]}, "structure_after_r2SCAN": {"cell_angstrom": [10.5, 10.5, 29.0], "elements": "O Si O O Si Si O O O O O Si O Si O Si O O Si O O O O Si Si O Si O Si O Si O O O Si Si O O Si O O O Si O Si O Si Si Si O O O Si Si O O O Si O O O O O O O Si O O O O O O O O O Hf Hf O O O O O O O O Hf O O O O O O O Hf O O O O O O Hf Hf O O O O Hf O Hf Hf O O O Hf Hf O O O O Hf O O O Hf O Hf O O O Hf Hf Hf O Hf O Hf O Hf Hf Hf Hf O O Hf O O O Gd Gd Zr O Gd O O O O O O O O O Zr Zr Zr Gd O", "tags": "1000001100100110001011011011110010101011100100010011000011100010000010102122111222221221122212122111122111111221111212211121222222222211112211111111111111111111111111", "positions_angstrom": [[8.623, 9.301, 9.475], [5.124, 1.172, 6.093], [5.323, 3.706, 8.431], [8.865, 1.651, 5.796], [7.66, 2.62, 6.315], [10.136, 1.412, 6.766], [10.034, 9.168, 11.567], [3.828, 0.474, 10.343], [8.237, 4.099, 6.063], [4.528, 6.225, 8.437], [5.268, 3.703, 17.838], [8.641, 9.618, 7.923], [7.549, 8.554, 5.072], [4.099, 2.764, 17.137], [3.236, 2.58, 11.786], [0.167, 6.698, 8.457], [8.772, 8.165, 7.221], [3.753, 8.69, 8.898], [2.946, 10.059, 9.315], [9.89, 0.076, 7.645], [9.833, 3.856, 10.215], [9.2, 7.285, 15.084], [0.75, 8.021, 7.661], [9.147, 8.247, 10.574], [3.842, 1.076, 11.878], [2.434, 0.303, 7.957], [6.387, 8.348, 11.041], [7.873, 7.755, 11.44], [2.446, 3.554, 10.77], [3.407, 4.476, 9.894], [5.025, 7.752, 8.482], [9.002, 6.321, 5.253], [6.344, 1.939, 10.151], [10.246, 2.674, 7.795], [0.406, 10.481, 11.055], [6.013, 2.256, 8.628], [0.653, 0.671, 12.51], [3.163, 4.462, 7.034], [0.016, 2.579, 9.431], [1.426, 4.46, 11.645], [5.256, 8.037, 12.094], [3.552, 1.296, 5.713], [1.809, 5.321, 6.732], [3.138, 0.135, 12.964], [9.44, 5.14, 6.281], [1.423, 5.681, 8.285], [2.34, 0.419, 6.347], [10.309, 4.411, 11.707], [8.935, 7.883, 5.613], [7.305, 10.165, 7.199], [1.599, 9.806, 10.202], [7.991, 0.98, 12.11], [4.047, 4.688, 8.426], [1.264, 8.144, 6.112], [5.156, 1.198, 7.731], [0.493, 4.634, 6.011], [6.193, 7.744, 9.56], [6.594, 0.894, 11.36], [10.146, 1.142, 10.152], [9.471, 5.82, 7.759], [0.996, 1.225, 5.941], [10.416, 8.448, 5.208], [9.706, 3.329, 12.751], [2.024, 6.709, 5.865], [6.22, 2.295, 5.603], [6.49, 9.203, 6.15], [7.465, 2.416, 7.919], [5.609, 8.139, 7.006], [10.109, 7.123, 9.905], [2.268, 9.375, 5.825], [1.616, 2.676, 9.684], [5.518, 10.246, 5.416], [4.185, 5.355, 23.694], [3.32, 1.95, 18.32], [6.669, 10.603, 21.926], [8.144, 3.604, 23.313], [0.554, 7.27, 19.18], [5.22, 8.764, 20.038], [1.916, 0.334, 16.494], [1.419, 3.6, 21.928], [4.187, 8.852, 23.691], [6.666, 3.605, 21.931], [9.392, 3.612, 21.726], [4.187, 1.854, 23.691], [7.966, 2.523, 14.528], [5.554, 5.355, 22.221], [4.145, 10.606, 21.734], [0.952, 5.721, 14.637], [0.523, 8.456, 17.413], [1.42, 7.1, 21.93], [1.745, 1.848, 23.741], [9.439, 1.856, 23.68], [8.137, 4.559, 18.873], [0.306, 5.351, 22.213], [7.373, 10.095, 19.115], [6.999, 8.855, 23.742], [1.744, 5.348, 23.743], [6.674, 9.724, 16.1], [-0.155, 8.953, 20.028], [8.24, 2.206, 19.76], [1.76, 10.6, 14.49], [0.309, 8.85, 22.21], [4.141, 7.106, 21.735], [0.238, 5.356, 20.119], [5.53, 5.283, 20.084], [0.405, 9.136, 14.575], [6.43, 8.927, 17.873], [8.27, 8.046, 17.529], [9.503, 8.986, 16.177], [0.31, 1.85, 22.21], [7.0, 1.853, 23.741], [9.545, 4.222, 15.902], [5.477, 1.852, 20.075], [9.069, 0.287, 19.667], [6.481, 3.486, 19.452], [1.745, 8.852, 23.741], [2.637, 6.406, 16.702], [6.668, 7.103, 21.931], [1.422, 10.601, 21.924], [0.256, 7.184, 13.635], [1.898, 7.628, 12.673], [6.871, 5.337, 15.571], [9.438, 5.356, 23.687], [9.799, 3.623, 19.586], [9.44, 8.852, 23.682], [8.145, 7.102, 23.314], [4.14, 3.609, 21.736], [9.392, 7.105, 21.725], [6.998, 5.353, 23.744], [2.89, 3.6, 23.32], [8.146, 10.602, 23.311], [5.557, 1.853, 22.219], [9.395, 10.604, 21.725], [2.892, 10.6, 23.317], [9.925, 0.526, 17.753], [9.49, 2.203, 16.366], [4.289, 6.384, 14.248], [4.437, 6.96, 19.667], [2.891, 7.1, 23.32], [5.558, 8.854, 22.219], [1.396, 1.153, 18.253], [2.551, 7.327, 19.215], [0.397, 1.747, 14.909], [1.283, 5.014, 16.429], [8.82, 0.31, 15.213], [5.318, 7.136, 17.816], [4.847, 1.874, 16.008], [4.705, 5.576, 16.151], [8.356, 4.719, 14.14], [4.246, 10.755, 19.552], [0.286, 1.773, 20.035], [2.759, 8.712, 17.125], [3.054, 3.806, 16.431], [2.35, 10.235, 19.222], [0.377, 3.05, 17.768], [7.6, 2.013, 17.087], [6.425, 9.928, 10.773], [9.746, 5.811, 12.366], [3.118, 9.067, 14.973], [4.638, 9.92, 17.808], [5.389, 1.204, 12.411], [9.397, 1.413, 13.436], [3.693, 7.949, 13.381], [6.704, 1.156, 15.62], [8.355, 5.892, 17.088], [0.043, 5.935, 17.687]]}, "run_times": ["melt and quench of 2 cells with the learned potential PET-MAD, 64 runs (166 atoms): 2,068 to 4,930 s each on 4 vCPUs (AMD EPYC, Intel Xeon).", "r²SCAN relaxation in VASP, 128 runs (166 atoms): 1,004 to 11,550 s each on 16 vCPUs (AMD EPYC, Intel Xeon).", "HSE06 single point in VASP, 4 runs (166 atoms): 1,607 to 2,056 s each on 16 vCPUs (AMD EPYC, Intel Xeon)."]}